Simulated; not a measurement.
{"material": "a (100) superlattice of rutile TiO₂ and SnO₂, with 3 and 1 planes of cations in turn, stress-free", "wanted": "its energy against competing phases", "series": ["a (hkl) superlattice of rutile TiO₂ and SnO₂, with 3 and 1 planes of cations in turn, stress-free: the layers' plane changes", "a (100) superlattice of rutile TiO₂ and SnO₂, stress-free: the number of planes of each changes", "a (100) superlattice of rutile TiO₂ and another oxide, with 3 and 1 planes of cations in turn, stress-free: that oxide changes"], "method": "Plane-wave PAW DFT in VASP 6.6.1 (a patched build, r10), at 0 K and without spin, in a neutral periodic cell, Ti₁₂Sn₄O₃₂. It has a cutoff of 600 eV, mostly the GW potentials, a correction for Pulay stress, and 8 k-points, moved a quarter of a step off Γ. The learned potential PET-MAD searched for distortions from 34 shaken starts, and PBEsol relaxed its lowest minimum. Each functional relaxed the atoms and the lattice itself, and went on downhill wherever a vibration at Γ was unstable, alone or with a strain, whose stiffness was taken from the learned potential. So only distortions with this cell's period were tried. Each other phase has its own search and relaxations, in a cell and on a k-mesh of its own. HSE06's energies are for the r²SCAN+rVV10 structures, as PBEsol's on a fine k-mesh plus the hybrid's change from it on a coarse one.", "definitions": "A formula unit is that of the undoped host, TiO₂, with its share of any added or missing atoms. Energies have no zero-point or thermal part, and no surfaces. A cell's framework is the bonds of the cations on Ti's sites, up to 1.3 times each one's mean length. The cell counts as its phase while it keeps most of the ideal framework's bonds, gains few others, and keeps roughly its shape, so it may be tilted, distorted, or rebuilt around a dopant. Coordinations are Hoppe's effective ones. Other compounds of these elements, which weren't tried, may lie lower.", "known_errors": ["Against measurements, where the first method is judged by marks that were set beforehand.", "The enthalpy from undoped rutile to anatase, brookite and α-PbO₂-type TiO₂, in r²SCAN+rVV10, PBEsol, the LDA and HSE06: 3 changes are off by 169%, 287%, 240% and 305% of their mean size (mark 50%); the sign is right in 0, 0, 0 and 0 of 3 (mark 100%). That misses.", "No superlattice has a check against measurements.", "No energy of splitting has a check against measurements.", "In four cases, finer k-meshes moved these energies by up to 1.5 meV per formula unit (6% of that difference), and HSE06's by up to 4 meV (1% of that one).", "The learned potential slightly favours polar forms. Of the first 135 cells that were searched again from another seed, two ended lower, by 1 and 4 meV per formula unit. "], "a_formula_unit_could_split_into": {"rutile TiO₂": 0.75, "rutile SnO₂": 0.25}, "its energy over the compounds into which it could split, in meV per formula unit": {"r²SCAN+rVV10": 47.7, "PBEsol": 49.1, "LDA": 52.9, "HSE06": 47.3, "methods_agree_on_the_sign": "yes"}, "each_phase_in_r²SCAN+rVV10": {"rutile": {"space_group": "P2", "a_b_c_A": [4.633, 4.627, 3.013], "volume_per_formula_unit_A3": 32.29, "mean_bond_A_and_coordination": {"Ti": [1.961, 6.0], "Sn": [2.04, 6.0]}, "framework's_bonds": {"ideal": 96, "lost": 0, "new": 0}, "largest_shift_from_an_ideal_site_A": 0.08, "HSE06_gap_eV": 3.52}, "rutile TiO₂": {"space_group": "P4_2/mnm", "a_b_c_A": [4.584, 4.584, 2.951], "volume_per_formula_unit_A3": 31.0, "mean_bond_A_and_coordination": {"Ti": [1.954, 6.0]}, "framework's_bonds": {"ideal": 48, "lost": 0, "new": 0}, "largest_shift_from_an_ideal_site_A": 0.0, "HSE06_gap_eV": 3.4}, "rutile SnO₂": {"space_group": "P4_2/mnm", "a_b_c_A": [4.747, 4.747, 3.201], "volume_per_formula_unit_A3": 36.07, "mean_bond_A_and_coordination": {"Sn": [2.061, 6.0]}, "framework's_bonds": {"ideal": 48, "lost": 0, "new": 0}, "largest_shift_from_an_ideal_site_A": 0.01, "HSE06_gap_eV": 2.91}}, "run_times": ["a search with the learned potential PET-MAD, 3 runs (24 to 48 atoms): 56 to 162 s each on 16 vCPUs (AMD EPYC).", "PBEsol relaxation in VASP, 2 runs (48 atoms): 618 to 624 s each on 32 vCPUs (AMD EPYC, Intel Xeon).", "PBEsol forces on displaced atoms in VASP, 4 runs (48 atoms): 1,645 to 3,474 s each on 32 vCPUs (AMD EPYC, Intel Xeon).", "r²SCAN+rVV10 relaxation in VASP, 2 runs (48 atoms): 1,566 to 2,129 s each on 32 vCPUs (AMD EPYC, Intel Xeon).", "PBEsol permittivity and Born charges by perturbation theory in VASP, 2 runs (48 atoms): 3,348 to 4,506 s each on 32 vCPUs (AMD EPYC, Intel Xeon).", "r²SCAN+rVV10 forces on displaced atoms in VASP, 6 runs (48 atoms): 1,195 to 2,254 s each on 32 vCPUs (AMD EPYC, Intel Xeon).", "r²SCAN+rVV10 relaxation under constant forces in VASP, 2 runs (48 atoms): 1,141 to 2,767 s each on 32 vCPUs (AMD EPYC).", "r²SCAN+rVV10 levels on a fine mesh in VASP (48 atoms): 1,628 s on 32 vCPUs (AMD EPYC).", "PBEsol relaxation under constant forces in VASP (48 atoms): 638 s on 32 vCPUs (AMD EPYC).", "PBEsol levels on a fine mesh in VASP, 2 runs (48 atoms): 825 to 1,009 s each on 32 vCPUs (AMD EPYC).", "LDA relaxation in VASP, 3 runs (48 atoms): 893 to 1,388 s each on 32 vCPUs (AMD EPYC).", "LDA forces on displaced atoms in VASP, 2 runs (48 atoms): 727 to 2,348 s each on 32 vCPUs (AMD EPYC).", "LDA permittivity and Born charges by perturbation theory in VASP (48 atoms): 6,958 s on 32 vCPUs (AMD EPYC).", "LDA relaxation under constant forces in VASP (48 atoms): 741 s on 32 vCPUs (AMD EPYC).", "LDA levels on a fine mesh in VASP (48 atoms): 613 s on 32 vCPUs (Intel Xeon).", "HSE06 single point in VASP, 3 runs (24 to 48 atoms): 648 to 2,180 s each on 32 vCPUs (AMD EPYC, Intel Xeon).", "dielectric-dependent hybrid single point in VASP (48 atoms): 1,449 s on 32 vCPUs (Intel Xeon).", "PBEsol relaxation in VASP, 6 runs (24 atoms): 154 to 585 s each on 16 vCPUs (AMD EPYC, Intel Xeon).", "PBEsol forces on displaced atoms in VASP, 9 runs (24 atoms): 512 to 931 s each on 16 vCPUs (AMD EPYC, Intel Xeon).", "r²SCAN+rVV10 relaxation in VASP, 3 runs (24 atoms): 811 to 1,492 s each on 16 vCPUs (AMD EPYC).", "PBEsol permittivity and Born charges by perturbation theory in VASP, 2 runs (24 atoms): 1,226 to 1,533 s each on 16 vCPUs (AMD EPYC).", "r²SCAN+rVV10 forces on displaced atoms in VASP, 4 runs (24 atoms): 730 to 854 s each on 16 vCPUs (Intel Xeon).", "LDA relaxation in VASP, 2 runs (24 atoms): 320 to 877 s each on 16 vCPUs (AMD EPYC).", "LDA forces on displaced atoms in VASP, 2 runs (24 atoms): 286 to 532 s each on 16 vCPUs (AMD EPYC, Intel Xeon).", "PBEsol levels on a fine mesh in VASP, 2 runs (24 atoms): 229 to 295 s each on 16 vCPUs (AMD EPYC, Intel Xeon)."]}